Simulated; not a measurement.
{"formula": "Ba5Ta4O15", "space_group": "P-3m1", "property": "relaxed structure and ground state", "method": {"name": "vdW-DF2", "program": "VASP 6.6.1", "in_general": "The crystal is relaxed with density functional theory in VASP, a plane-wave PAW code, using vdW-DF2, a nonlocal van der Waals functional, with spin. DFT starts from a learned potential's guess (PET-MAD or PET-OMat) where that lies near the starting structure, and from the starting structure too where the guess goes far. A few collinear magnetic orders are tried wherever a moment survives, and the relaxation keeps the starting symmetry unless such an order lowers it. All this is at 0 K, for perfectly ordered crystals, without zero-point energy, spin–orbit coupling or a Hubbard U. VASP gives the energies, forces and stresses, and our own optimiser moves the atoms and the cell, with the stress corrected for the finite cutoff."}, "values": {"volume_Å3_per_atom": 15.45, "density_g_per_cm3": 7.39, "formation_energy_eV_per_atom": -3.389, "band_gap_eV": 3.08, "least_direct_gap_eV": 3.11, "magnetic_order": "none"}, "structure": {"cell": {"a": 5.941, "c": 12.133}, "sites": [["Ba", "1a", 0, 0, 0], ["Ba", "2d", "1/3", "2/3", 0.2115], ["Ba", "2d", "1/3", "2/3", 0.5668], ["Ta", "2c", 0, 0, 0.3136], ["Ta", "2d", "1/3", "2/3", 0.8964], ["O", "3e", 0.5, 0, 0], ["O", "6i", 0.1626, 0.8374, 0.3856], ["O", "6i", 0.1694, 0.8306, 0.8097]], "relaxed_in": "vdW-DF2", "starting_structure": "a measured one from the Crystallography Open Database", "before_relaxation": {"space_group": "P-3m1", "cell": {"a": 5.789, "c": 11.82}, "sites": [["Ba", "1a", 0, 0, 0], ["Ba", "2d", "1/3", "2/3", 0.2128], ["Ba", "2d", "1/3", "2/3", 0.5696], ["Ta", "2c", 0, 0, 0.3141], ["Ta", "2d", "1/3", "2/3", 0.8971], ["O", "3e", 0.5, 0, 0], ["O", "6i", 0.1641, 0.8359, 0.3841], ["O", "6i", 0.1679, 0.8321, 0.8078]]}}, "measured": ["Measured at 298 K: a = 5.789 Å and c = 11.820 Å (Hojamberdiev et al., Dalton Transactions, 2016; COD 7039792). The relaxed volume is 8.1% larger. In the measured cell, the relaxed fractional coordinates put every atom within 0.04 Å of its measured place."], "notes_on_the_results": {"notes": ["Relaxed Ba₅Ta₄O₁₅: space group P-3m1, 24 atoms in the primitive cell, 15.45 Å³ per atom, 7.39 g/cm³", "Neighbours: Ba1 and Ba2 have 12 O at 2.75 to 3.09 Å [BaO₁₂ cuboctahedron]. Ba3 has 12 O (3 at 2.81, 6 at 3.03 and 3 at 3.40 Å) [BaO₁₂ anticuboctahedron]. Ta1 has 6 O (3 at 1.89 and 3 at 2.30 Å) [TaO₆ octahedron, uneven bonds, angles 82 to 100°]. Ta2 has 6 O (3 at 1.99 and 3 at 2.13 Å) [TaO₆ octahedron, angles 88 to 95°]. O1 has 2 Ta at 2.13 Å (180° apart) and 4 Ba (2 at 2.97 and 2 at 3.09 Å). O2 has 1 Ta at 1.89 Å and 4 Ba (1 at 2.75, 1 at 2.81 and 2 at 3.03 Å). O3 has 2 Ta at 1.99 and 2.30 Å (171° apart) and 4 Ba (1 at 2.89, 2 at 2.98 and 1 at 3.40 Å). The shortest Ba–Ta distance is 3.65 Å and Ba–Ba 3.79 Å.", "Formation energy: −3.389 eV per atom, from bcc Ba (space group Im-3m), bcc Ta (space group Im-3m) and O₂ molecules.", "Magnetism: no moments survive from a start with parallel spins.", "Band gap (vdW-DF2): 3.08 eV, indirect, from A to Γ. At their nearest, the two edges' k-points lie 0.26 Å⁻¹ apart. The least direct gap is 3.11 eV, at A."]}, "run_times": {"this_calculation": ["VASP, vdW-DF2 single point, 2 runs (24 atoms): 1.9 min (18 k-points, spin-polarised, light settings) and 2.7 min (75 k-points) on 32 vCPUs (Intel Xeon).", "The learned potential PET-OMat, finite-difference Hessian to precondition DFT's relaxation (24 atoms): 8 s on 4 vCPUs (Intel Xeon).", "VASP, vdW-DF2 relaxation (24 atoms, 18 k-points, 4 steps): 5.2 min on 32 vCPUs (Intel Xeon).", "VASP, vdW-DF2 single point with band energies (24 atoms, 36 k-points, bands at 56 k-points): 5.4 min on 32 vCPUs (Intel Xeon).", "Together these used 8.1 vCPU-hours."]}}